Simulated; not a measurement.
{"formula": "K3Sc(PO4)2", "space_group": "P-3", "property": "infrared spectrum", "method": {"name": "r²SCAN, from the harmonic vibrations at Γ and the Born charges", "program": "dft", "known_error": "In our tests of r²SCAN on 200 measured infrared and Raman lines of 41 crystals, half of the frequencies were within 1.6% and nine in ten within 7%, soft ones worst, but no intensity was compared with a measurement."}, "notes": ["By symmetry, the optical modes are 20Ag + 20Eg, seen in Raman spectra alone; and 21Au + 21Eu, seen in infrared spectra alone.", "Only a few kinds of bond are examined in naming a mode's motion, so it may also stretch others.", "The lines are at their harmonic, transverse frequencies. Stability away from Γ wasn't calculated. Intensities are areas, averaged over directions and for a mole of the formula as it's written. A relative one has the largest as 100, and is null where symmetry forbids the line. Brackets give the direction of the field that is absorbed. Only the main shares of the kinetic energy are given.", "The remaining notes are on the crystal's structure and ground state.", "The gap in r²SCAN is typically 20 to 30% too narrow, by our tests."], "caution": "Some of these results are doubtful; see the notes after them.", "values": {"infrared_active_lines": 42, "strongest_line_cm-1": 955, "its_intensity_km_per_mol": 2812, "total_intensity_km_per_mol": 10633, "highest_polar_longitudinal_frequency_cm-1": 1182, "lines": [{"frequency_cm-1": 24, "symmetry": "Eg", "relative_intensity": null, "raman_active": true, "kinetic_energy": "O 69%, K 27%", "motion": "turns PO₄ groups"}, {"frequency_cm-1": 28, "symmetry": "Au (∥ c)", "relative_intensity": 0, "raman_active": false, "kinetic_energy": "O 87%", "motion": "turns PO₄ groups"}, {"frequency_cm-1": 42, "symmetry": "Eu (⊥ c)", "relative_intensity": 1, "raman_active": false, "kinetic_energy": "K 87%"}, {"frequency_cm-1": 86, "symmetry": "Ag", "relative_intensity": null, "raman_active": true, "kinetic_energy": "O 52%, K 36%"}, {"frequency_cm-1": 89, "symmetry": "Eg", "relative_intensity": null, "raman_active": true, "kinetic_energy": "K 58%, O 37%"}, {"frequency_cm-1": 90, "symmetry": "Eu (⊥ c)", "relative_intensity": 1, "raman_active": false, "kinetic_energy": "K 62%, O 34%"}, {"frequency_cm-1": 93, "symmetry": "Au (∥ c)", "relative_intensity": 0, "raman_active": false, "kinetic_energy": "K 92%"}, {"frequency_cm-1": 109, "symmetry": "Eu (⊥ c)", "relative_intensity": 0, "raman_active": false, "kinetic_energy": "K 58%, O 37%"}, {"frequency_cm-1": 110, "symmetry": "Ag", "relative_intensity": null, "raman_active": true, "kinetic_energy": "K 90%"}, {"frequency_cm-1": 119, "symmetry": "Au (∥ c)", "relative_intensity": 1, "raman_active": false, "kinetic_energy": "K 91%"}, {"frequency_cm-1": 120, "symmetry": "Eg", "relative_intensity": null, "raman_active": true, "kinetic_energy": "K 74%, O 20%"}, {"frequency_cm-1": 133, "symmetry": "Au (∥ c)", "relative_intensity": 6, "raman_active": false, "kinetic_energy": "K 70%, O 19%"}, {"frequency_cm-1": 134, "symmetry": "Ag", "relative_intensity": null, "raman_active": true, "kinetic_energy": "K 67%, O 24%"}, {"frequency_cm-1": 134, "symmetry": "Eu (⊥ c)", "relative_intensity": 0, "raman_active": false, "kinetic_energy": "K 54%, O 40%"}, {"frequency_cm-1": 136, "symmetry": "Eg", "relative_intensity": null, "raman_active": true, "kinetic_energy": "K 49%, O 42%"}, {"frequency_cm-1": 142, "symmetry": "Au (∥ c)", "relative_intensity": 0, "raman_active": false, "kinetic_energy": "K 69%, O 22%"}, {"frequency_cm-1": 145, "symmetry": "Ag", "relative_intensity": null, "raman_active": true, "kinetic_energy": "K 60%, O 34%"}, {"frequency_cm-1": 149, "symmetry": "Eu (⊥ c)", "relative_intensity": 0, "raman_active": false, "kinetic_energy": "K 44%, O 40%"}, {"frequency_cm-1": 153, "symmetry": "Ag", "relative_intensity": null, "raman_active": true, "kinetic_energy": "K 55%, O 42%"}, {"frequency_cm-1": 158, "symmetry": "Au (∥ c)", "relative_intensity": 0, "raman_active": false, "kinetic_energy": "K 75%, O 19%"}, {"frequency_cm-1": 159, "symmetry": "Eg", "relative_intensity": null, "raman_active": true, "kinetic_energy": "K 44%, O 36%"}, {"frequency_cm-1": 160, "symmetry": "Ag", "relative_intensity": null, "raman_active": true, "kinetic_energy": "O 73%, K 21%", "motion": "turns PO₄ groups"}, {"frequency_cm-1": 168, "symmetry": "Eu (⊥ c)", "relative_intensity": 3, "raman_active": false, "kinetic_energy": "O 51%, K 45%"}, {"frequency_cm-1": 169, "symmetry": "Eg", "relative_intensity": null, "raman_active": true, "kinetic_energy": "K 60%, O 37%"}, {"frequency_cm-1": 179, "symmetry": "Eu (⊥ c)", "relative_intensity": 1, "raman_active": false, "kinetic_energy": "O 50%, K 34%"}, {"frequency_cm-1": 180, "symmetry": "Eg", "relative_intensity": null, "raman_active": true, "kinetic_energy": "O 43%, K 41%, P 15%"}, {"frequency_cm-1": 191, "symmetry": "Au (∥ c)", "relative_intensity": 0, "raman_active": false, "kinetic_energy": "O 54%, K 37%"}, {"frequency_cm-1": 194, "symmetry": "Ag", "relative_intensity": null, "raman_active": true, "kinetic_energy": "O 69%, K 29%", "motion": "turns PO₄ groups"}, {"frequency_cm-1": 197, "symmetry": "Eu (⊥ c)", "relative_intensity": 4, "raman_active": false, "kinetic_energy": "K 54%, O 33%"}, {"frequency_cm-1": 197, "symmetry": "Ag", "relative_intensity": null, "raman_active": true, "kinetic_energy": "O 54%, K 24%, P 18%", "motion": "shifts PO₄ groups"}, {"frequency_cm-1": 199, "symmetry": "Eg", "relative_intensity": null, "raman_active": true, "kinetic_energy": "O 69%, P 16%, K 15%", "motion": "shifts PO₄ groups"}, {"frequency_cm-1": 207, "symmetry": "Au (∥ c)", "relative_intensity": 0, "raman_active": false, "kinetic_energy": "O 84%", "motion": "turns PO₄ groups"}, {"frequency_cm-1": 209, "symmetry": "Eu (⊥ c)", "relative_intensity": 0, "raman_active": false, "kinetic_energy": "O 57%, P 23%, K 19%", "motion": "shifts PO₄ groups"}, {"frequency_cm-1": 213, "symmetry": "Eg", "relative_intensity": null, "raman_active": true, "kinetic_energy": "O 62%, P 21%", "motion": "shifts PO₄ groups"}, {"frequency_cm-1": 218, "symmetry": "Au (∥ c)", "relative_intensity": 0, "raman_active": false, "kinetic_energy": "O 81%", "motion": "turns PO₄ groups"}, {"frequency_cm-1": 233, "symmetry": "Eu (⊥ c)", "relative_intensity": 0, "raman_active": false, "kinetic_energy": "O 81%", "motion": "turns PO₄ groups"}, {"frequency_cm-1": 240, "symmetry": "Au (∥ c)", "relative_intensity": 0, "raman_active": false, "kinetic_energy": "O 64%, P 27%", "motion": "shifts PO₄ groups"}, {"frequency_cm-1": 242, "symmetry": "Eg", "relative_intensity": null, "raman_active": true, "kinetic_energy": "O 78%", "motion": "turns PO₄ groups"}, {"frequency_cm-1": 242, "symmetry": "Ag", "relative_intensity": null, "raman_active": true, "kinetic_energy": "O 67%, P 24%", "motion": "shifts PO₄ groups"}, {"frequency_cm-1": 247, "symmetry": "Ag", "relative_intensity": null, "raman_active": true, "kinetic_energy": "O 66%, P 31%", "motion": "shifts PO₄ groups"}, {"frequency_cm-1": 270, "symmetry": "Ag", "relative_intensity": null, "raman_active": true, "kinetic_energy": "Sc 68%, O 25%"}, {"frequency_cm-1": 272, "symmetry": "Au (∥ c)", "relative_intensity": 0, "raman_active": false, "kinetic_energy": "Sc 67%, O 28%"}, {"frequency_cm-1": 285, "symmetry": "Eu (⊥ c)", "relative_intensity": 69, "raman_active": false, "kinetic_energy": "Sc 70%, O 29%"}, {"frequency_cm-1": 306, "symmetry": "Eg", "relative_intensity": null, "raman_active": true, "kinetic_energy": "Sc 69%, O 26%"}, {"frequency_cm-1": 308, "symmetry": "Eu (⊥ c)", "relative_intensity": 2, "raman_active": false, "kinetic_energy": "Sc 70%, O 26%"}, {"frequency_cm-1": 352, "symmetry": "Au (∥ c)", "relative_intensity": 15, "raman_active": false, "kinetic_energy": "Sc 80%", "motion": "stretches Sc–O"}, {"frequency_cm-1": 390, "symmetry": "Au (∥ c)", "relative_intensity": 0, "raman_active": false, "kinetic_energy": "O 97%", "motion": "bends PO₄ groups"}, {"frequency_cm-1": 390, "symmetry": "Eu (⊥ c)", "relative_intensity": 5, "raman_active": false, "kinetic_energy": "O 98%", "motion": "bends PO₄ groups"}, {"frequency_cm-1": 396, "symmetry": "Ag", "relative_intensity": null, "raman_active": true, "kinetic_energy": "O 98%", "motion": "bends PO₄ groups"}, {"frequency_cm-1": 403, "symmetry": "Eg", "relative_intensity": null, "raman_active": true, "kinetic_energy": "O 97%", "motion": "bends PO₄ groups"}, {"frequency_cm-1": 410, "symmetry": "Eu (⊥ c)", "relative_intensity": 0, "raman_active": false, "kinetic_energy": "O 98%", "motion": "bends PO₄ groups"}, {"frequency_cm-1": 424, "symmetry": "Ag", "relative_intensity": null, "raman_active": true, "kinetic_energy": "O 100%", "motion": "bends PO₄ groups"}, {"frequency_cm-1": 426, "symmetry": "Eg", "relative_intensity": null, "raman_active": true, "kinetic_energy": "O 99%", "motion": "bends PO₄ groups"}, {"frequency_cm-1": 426, "symmetry": "Au (∥ c)", "relative_intensity": 0, "raman_active": false, "kinetic_energy": "O 99%", "motion": "bends PO₄ groups"}, {"frequency_cm-1": 534, "symmetry": "Au (∥ c)", "relative_intensity": 7, "raman_active": false, "kinetic_energy": "O 73%, P 27%", "motion": "bends PO₄ groups"}, {"frequency_cm-1": 537, "symmetry": "Eu (⊥ c)", "relative_intensity": 2, "raman_active": false, "kinetic_energy": "O 74%, P 25%", "motion": "bends PO₄ groups"}, {"frequency_cm-1": 538, "symmetry": "Eg", "relative_intensity": null, "raman_active": true, "kinetic_energy": "O 74%, P 25%", "motion": "bends PO₄ groups"}, {"frequency_cm-1": 552, "symmetry": "Ag", "relative_intensity": null, "raman_active": true, "kinetic_energy": "O 78%, P 21%", "motion": "bends PO₄ groups"}, {"frequency_cm-1": 576, "symmetry": "Eg", "relative_intensity": null, "raman_active": true, "kinetic_energy": "O 68%, P 32%", "motion": "bends PO₄ groups"}, {"frequency_cm-1": 578, "symmetry": "Au (∥ c)", "relative_intensity": 0, "raman_active": false, "kinetic_energy": "O 65%, P 31%", "motion": "bends PO₄ groups"}, {"frequency_cm-1": 579, "symmetry": "Ag", "relative_intensity": null, "raman_active": true, "kinetic_energy": "O 67%, P 30%", "motion": "bends PO₄ groups"}, {"frequency_cm-1": 582, "symmetry": "Eu (⊥ c)", "relative_intensity": 1, "raman_active": false, "kinetic_energy": "O 65%, P 30%", "motion": "bends PO₄ groups"}, {"frequency_cm-1": 597, "symmetry": "Au (∥ c)", "relative_intensity": 0, "raman_active": false, "kinetic_energy": "O 65%, P 32%", "motion": "bends PO₄ groups"}, {"frequency_cm-1": 598, "symmetry": "Ag", "relative_intensity": null, "raman_active": true, "kinetic_energy": "O 66%, P 32%", "motion": "bends PO₄ groups"}, {"frequency_cm-1": 602, "symmetry": "Eg", "relative_intensity": null, "raman_active": true, "kinetic_energy": "O 68%, P 27%", "motion": "bends PO₄ groups"}, {"frequency_cm-1": 605, "symmetry": "Eu (⊥ c)", "relative_intensity": 1, "raman_active": false, "kinetic_energy": "O 66%, P 29%", "motion": "bends PO₄ groups"}, {"frequency_cm-1": 953, "symmetry": "Eg", "relative_intensity": null, "raman_active": true, "kinetic_energy": "O 64%, P 35%", "motion": "stretches P–O antisymmetrically"}, {"frequency_cm-1": 955, "symmetry": "Eu (⊥ c)", "relative_intensity": 100, "raman_active": false, "kinetic_energy": "O 62%, P 38%", "motion": "stretches P–O antisymmetrically"}, {"frequency_cm-1": 964, "symmetry": "Eg", "relative_intensity": null, "raman_active": true, "kinetic_energy": "O 70%, P 30%", "motion": "stretches P–O"}, {"frequency_cm-1": 971, "symmetry": "Au (∥ c)", "relative_intensity": 10, "raman_active": false, "kinetic_energy": "O 86%", "motion": "stretches P–O"}, {"frequency_cm-1": 973, "symmetry": "Eu (⊥ c)", "relative_intensity": 48, "raman_active": false, "kinetic_energy": "O 66%, P 34%", "motion": "stretches P–O antisymmetrically"}, {"frequency_cm-1": 974, "symmetry": "Ag", "relative_intensity": null, "raman_active": true, "kinetic_energy": "O 59%, P 41%", "motion": "stretches P–O antisymmetrically"}, {"frequency_cm-1": 977, "symmetry": "Eu (⊥ c)", "relative_intensity": 29, "raman_active": false, "kinetic_energy": "O 86%", "motion": "stretches P–O"}, {"frequency_cm-1": 984, "symmetry": "Eg", "relative_intensity": null, "raman_active": true, "kinetic_energy": "O 81%, P 18%", "motion": "stretches P–O"}, {"frequency_cm-1": 986, "symmetry": "Au (∥ c)", "relative_intensity": 3, "raman_active": false, "kinetic_energy": "O 70%, P 29%", "motion": "stretches P–O antisymmetrically"}, {"frequency_cm-1": 999, "symmetry": "Ag", "relative_intensity": null, "raman_active": true, "kinetic_energy": "O 100%", "motion": "stretches P–O symmetrically"}, {"frequency_cm-1": 1092, "symmetry": "Au (∥ c)", "relative_intensity": 45, "raman_active": false, "kinetic_energy": "O 63%, P 37%", "motion": "stretches P–O antisymmetrically"}, {"frequency_cm-1": 1114, "symmetry": "Eg", "relative_intensity": null, "raman_active": true, "kinetic_energy": "O 59%, P 41%", "motion": "stretches P–O antisymmetrically"}, {"frequency_cm-1": 1116, "symmetry": "Eu (⊥ c)", "relative_intensity": 6, "raman_active": false, "kinetic_energy": "O 59%, P 41%", "motion": "stretches P–O antisymmetrically"}, {"frequency_cm-1": 1128, "symmetry": "Ag", "relative_intensity": null, "raman_active": true, "kinetic_energy": "O 64%, P 35%", "motion": "stretches P–O antisymmetrically"}, {"frequency_cm-1": 1134, "symmetry": "Au (∥ c)", "relative_intensity": 10, "raman_active": false, "kinetic_energy": "O 61%, P 39%", "motion": "stretches P–O antisymmetrically"}, {"frequency_cm-1": 1157, "symmetry": "Ag", "relative_intensity": null, "raman_active": true, "kinetic_energy": "O 57%, P 43%", "motion": "stretches P–O antisymmetrically"}]}, "structure": {"cell": {"a": 9.456, "c": 7.57}, "sites": [["K", "1a", 0, 0, 0], ["K", "2d", "1/3", "2/3", 0.0074], ["K", "6g", 0.0018, 0.3345, 0.2561], ["Sc", "1b", 0, 0, 0.5], ["Sc", "2d", "1/3", "2/3", 0.5321], ["P", "6g", 0.0119, 0.672, 0.273], ["O", "6g", 0.0069, 0.1832, 0.6603], ["O", "6g", 0.0657, 0.6996, 0.082], ["O", "6g", 0.1444, 0.6624, 0.3861], ["O", "6g", 0.1535, 0.4878, 0.7017]], "relaxed_in": "r²SCAN", "starting_structure": "a measured one from the Crystallography Open Database"}, "ground_state": {"method": "r²SCAN", "program": "dft", "energy_above_hull_meV_per_atom": 0, "magnetic_order": "none"}, "notes_on_the_results": {"notes": ["The Born charges, as means over directions and each element's atoms, are 1.19 for K, 4.16 for Sc, 3.72 for P and −1.90 for O. A line's dipole needn't follow from the mean Born charges, since their principal values run from −3.51 to −1.15 for O.", "The lowest vibration at Γ, at 24 cm⁻¹, is too near zero to tell whether the crystal would distort."]}, "run_times": {"this_property": ["r²SCAN DFPT Γ-point phonons, permittivity and Born charges with their ground state (42 atoms, 18 k-points, further k-points of its own for the field's response): 94 s on 16 vCPUs (Intel Xeon)."]}}